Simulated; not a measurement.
{"formula": "SrBiCuOSe2", "space_group": "P2_1/m", "property": "effective masses", "method": {"name": "r²SCAN without spin–orbit coupling or phonons, as the bare bands' conductivity masses, averaged over each edge's carriers at 300 K", "program": "The DFT code and BoltzTraP2 26.3.1", "known_error": "Without spin–orbit coupling, masses in compounds of Tl, Pb, Bi, Po or At can be far off, and in our tests on two lead chalcogenides were about four times the measured ones or more."}, "notes": ["A carrier's mass is the harmonic mean over directions.", "The distance to the next band is the least at one k-point, among the states within 0.1 eV of the edge.", "Spin–orbit coupling on its heavy atoms can change the masses markedly.", "Coordinates of k are in the reciprocal axes of the conventional cell.", "The remaining notes are on the crystal's structure and ground state.", "r²SCAN puts Cu's and Ag's filled d levels too high, so such a compound's gap is typically 0.6 to 1.1 eV too narrow, and can close.", "With spin–orbit coupling a gap in r²SCAN is usually too narrow, so it needn't be nearer the real one than the gap without."], "caution": "Some of these results are doubtful; see the notes after them.", "values": {"electron_mass_mₑ": 0.44, "electron_masses_by_direction_mₑ": {"along b": 0.16, "along a": 1.9, "normal to the ab plane": 16}, "electron_density_of_states_mass_mₑ": 1.7, "effective_density_of_conduction_states_at_300_K_per_cm3": 5.8e+19, "conduction_bottom_at": "Γ", "distance_to_the_next_conduction_band_eV": 0.16, "hole_mass_mₑ": 1.8, "hole_masses_by_direction_mₑ": {"along b": 0.77, "at 3° from a": 3.7, "at 3° from the normal to the ab plane": 14}, "hole_density_of_states_mass_mₑ": 3.3, "effective_density_of_valence_states_at_300_K_per_cm3": 1.5e+20, "valence_top_at": "zone-boundary point k = (0.5, 0, 0)", "distance_to_the_next_valence_band_eV": 0.01}, "structure": {"cell": {"a": 7.664, "b": 4.055, "c": 9.259, "beta": 113.89}, "sites": [["Sr", "2e", 0.1496, 0.25, 0.4122], ["Bi", "2e", 0.6108, 0.25, 0.2031], ["Cu", "2e", 0.8705, 0.25, 0.9679], ["O", "2e", 0.8295, 0.25, 0.4267], ["Se", "2e", 0.131, 0.25, 0.8724], ["Se", "2e", 0.5878, 0.25, 0.71]], "relaxed_in": "r²SCAN", "starting_structure": "a calculated one from the Open Quantum Materials Database"}, "ground_state": {"method": "r²SCAN", "program": "dft", "energy_above_hull_meV_per_atom": 3, "magnetic_order": "none"}, "notes_on_the_results": {"notes": ["HSE06 puts the valence top near k = (0.5, 0.1, 0), so the holes' masses may differ from these.", "With spin–orbit coupling the conduction bottom is at a point near k = (0, 0, 0.33), so the electrons' masses may differ from these."]}, "run_times": {"this_property": ["r²SCAN single point with band energies, 6 runs (12 atoms, 36 k-points): from 13 s (bands at 63 k-points) to 18 s (bands at 320 k-points) on 16 vCPUs (AMD EPYC), summing to 93 s.", "r²SCAN single point with band energies (12 atoms, 36 k-points, bands at 2 k-points): 15 s on 4 vCPUs (AMD EPYC).", "BoltzTraP2, band interpolation and Boltzmann transport (12 atoms, 6 bands, 700 irreducible k-points): 29 s on 4 vCPUs (Intel Xeon).", "Together these used 28 vCPU-minutes."]}}